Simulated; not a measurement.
{"formula": "C13H16I2N4O", "space_group": "P-1", "property": "electric field gradients and quadrupole couplings", "method": {"name": "r²SCAN+rVV10", "program": "dft", "known_error": "In our tests on 74 crystals, 83 quadrupole couplings of various elements lay typically 10% from the measured ones, and within 25% four times in five, though small ones can be far off."}, "notes": ["The gradients are for atoms at rest. Vzz is the tensor's principal value of largest size. A coupling is the size of eQVzz/h, for the isotope's tabulated quadrupole moment Q (Stone, IAEA, INDC(NDS)-0833, 2021). A site's number counts its element's sites in the structure's order.", "Spin–orbit coupling is left out, which can move the gradients at and beside I. In our tests it moved some heavy elements' by next to nothing, and Bi's in Bi₂Se₃ by over half.", "Our tests had no ²H, and no ¹⁴N in a molecule. Where water or a CH₃, NH₃ or NH₄ group turns, a measured coupling is an average, and can be far smaller.", "The remaining notes are on the crystal's structure and ground state.", "In a crystal of molecules, the gap in r²SCAN+rVV10 was typically 35 to 45% narrower than by G₀W₀ in our tests.", "With spin–orbit coupling a gap in r²SCAN+rVV10 is usually too narrow, so it needn't be nearer the real one than the gap without."], "caution": "Some of these results are doubtful; see the notes after them.", "values": {"sites": {"C1": {"Vzz_1e21_V_per_m2": -2.48, "asymmetry": 0.43}, "C2": {"Vzz_1e21_V_per_m2": -2.72, "asymmetry": 0.32}, "C3": {"Vzz_1e21_V_per_m2": 3.55, "asymmetry": 0.43}, "C4": {"Vzz_1e21_V_per_m2": 3.16, "asymmetry": 0.17}, "C5": {"Vzz_1e21_V_per_m2": -3.26, "asymmetry": 0.4}, "C6": {"Vzz_1e21_V_per_m2": 2.87, "asymmetry": 0.24}, "C7": {"Vzz_1e21_V_per_m2": 3.18, "asymmetry": 0.13}, "C8": {"Vzz_1e21_V_per_m2": 4.19, "asymmetry": 0.12}, "C9": {"Vzz_1e21_V_per_m2": 4.47, "asymmetry": 0.08}, "C10": {"Vzz_1e21_V_per_m2": -3.35, "asymmetry": 0.46}, "C11": {"Vzz_1e21_V_per_m2": 2.03, "asymmetry": 0.84}, "C12": {"Vzz_1e21_V_per_m2": -2.68, "asymmetry": 0.39}, "C13": {"Vzz_1e21_V_per_m2": -2.93, "asymmetry": 0.53}, "H1": {"Vzz_1e21_V_per_m2": 2.77, "asymmetry": 0.02, "isotope": "2H", "quadrupole_coupling_size_MHz": 0.191, "highest_NQR_line_MHz": 0.144}, "H2": {"Vzz_1e21_V_per_m2": 2.59, "asymmetry": 0.1, "isotope": "2H", "quadrupole_coupling_size_MHz": 0.179, "highest_NQR_line_MHz": 0.139}, "H3": {"Vzz_1e21_V_per_m2": 2.76, "asymmetry": 0.14, "isotope": "2H", "quadrupole_coupling_size_MHz": 0.19, "highest_NQR_line_MHz": 0.149}, "H4": {"Vzz_1e21_V_per_m2": 2.76, "asymmetry": 0.07, "isotope": "2H", "quadrupole_coupling_size_MHz": 0.191, "highest_NQR_line_MHz": 0.146}, "H5": {"Vzz_1e21_V_per_m2": 2.64, "asymmetry": 0.09, "isotope": "2H", "quadrupole_coupling_size_MHz": 0.182, "highest_NQR_line_MHz": 0.141}, "H6": {"Vzz_1e21_V_per_m2": 2.81, "asymmetry": 0.07, "isotope": "2H", "quadrupole_coupling_size_MHz": 0.195, "highest_NQR_line_MHz": 0.149}, "H7": {"Vzz_1e21_V_per_m2": 2.68, "asymmetry": 0.08, "isotope": "2H", "quadrupole_coupling_size_MHz": 0.185, "highest_NQR_line_MHz": 0.142}, "H8": {"Vzz_1e21_V_per_m2": 2.59, "asymmetry": 0.08, "isotope": "2H", "quadrupole_coupling_size_MHz": 0.179, "highest_NQR_line_MHz": 0.138}, "H9": {"Vzz_1e21_V_per_m2": 3.01, "asymmetry": 0.26, "isotope": "2H", "quadrupole_coupling_size_MHz": 0.208, "highest_NQR_line_MHz": 0.17}, "H10": {"Vzz_1e21_V_per_m2": 2.63, "asymmetry": 0.07, "isotope": "2H", "quadrupole_coupling_size_MHz": 0.182, "highest_NQR_line_MHz": 0.139}, "H11": {"Vzz_1e21_V_per_m2": 2.8, "asymmetry": 0.05, "isotope": "2H", "quadrupole_coupling_size_MHz": 0.194, "highest_NQR_line_MHz": 0.148}, "H12": {"Vzz_1e21_V_per_m2": 2.67, "asymmetry": 0.07, "isotope": "2H", "quadrupole_coupling_size_MHz": 0.184, "highest_NQR_line_MHz": 0.141}, "H13": {"Vzz_1e21_V_per_m2": 2.69, "asymmetry": 0.1, "isotope": "2H", "quadrupole_coupling_size_MHz": 0.186, "highest_NQR_line_MHz": 0.144}, "H14": {"Vzz_1e21_V_per_m2": 2.63, "asymmetry": 0.12, "isotope": "2H", "quadrupole_coupling_size_MHz": 0.182, "highest_NQR_line_MHz": 0.142}, "H15": {"Vzz_1e21_V_per_m2": 2.88, "asymmetry": 0.09, "isotope": "2H", "quadrupole_coupling_size_MHz": 0.199, "highest_NQR_line_MHz": 0.153}, "H16": {"Vzz_1e21_V_per_m2": 2.79, "asymmetry": 0.28, "isotope": "2H", "quadrupole_coupling_size_MHz": 0.193, "highest_NQR_line_MHz": 0.158}, "O": {"Vzz_1e21_V_per_m2": -14.3, "asymmetry": 0.38, "isotope": "17O", "quadrupole_coupling_size_MHz": 8.87, "highest_NQR_line_MHz": 2.59}, "N1": {"Vzz_1e21_V_per_m2": -1.64, "asymmetry": 0.41, "isotope": "14N", "quadrupole_coupling_size_MHz": 0.811, "highest_NQR_line_MHz": 0.691}, "N2": {"Vzz_1e21_V_per_m2": -2.23, "asymmetry": 0.12, "isotope": "14N", "quadrupole_coupling_size_MHz": 1.1, "highest_NQR_line_MHz": 0.859}, "N3": {"Vzz_1e21_V_per_m2": -8.28, "asymmetry": 0.32, "isotope": "14N", "quadrupole_coupling_size_MHz": 4.09, "highest_NQR_line_MHz": 3.39}, "N4": {"Vzz_1e21_V_per_m2": -7.8, "asymmetry": 0.42, "isotope": "14N", "quadrupole_coupling_size_MHz": 3.85, "highest_NQR_line_MHz": 3.29}, "I1": {"Vzz_1e21_V_per_m2": 4.7, "asymmetry": 0.99, "isotope": "127I", "quadrupole_coupling_size_MHz": 78.1, "highest_NQR_line_MHz": 20.7}, "I2": {"Vzz_1e21_V_per_m2": 6.39, "asymmetry": 0.89, "Vzz_axis": "at 30° to the line to its nearest atom, an H", "isotope": "127I", "quadrupole_coupling_size_MHz": 106, "highest_NQR_line_MHz": 28.6}}}, "structure": {"cell": {"a": 7.702, "b": 10.423, "c": 10.434, "alpha": 102.4, "beta": 99.58, "gamma": 98.39}, "sites": [["C", "2i", 0.0161, 0.2168, 0.4137], ["C", "2i", 0.0565, 0.915, 0.6568], ["C", "2i", 0.0539, 0.9895, 0.3441], ["C", "2i", 0.0512, 0.7873, 0.9511], ["C", "2i", 0.0717, 0.6556, 0.9197], ["C", "2i", 0.1919, 0.885, 0.0305], ["C", "2i", 0.2287, 0.0294, 0.4163], ["C", "2i", 0.2537, 0.4844, 0.9335], ["C", "2i", 0.2556, 0.3909, 0.5552], ["C", "2i", 0.2936, 0.1604, 0.4864], ["C", "2i", 0.3374, 0.0641, 0.7896], ["C", "2i", 0.3533, 0.8494, 0.0798], ["C", "2i", 0.3662, 0.7147, 0.0476], ["H", "2i", 0.004, 0.886, 0.2915], ["H", "2i", 0.0312, 0.4254, 0.145], ["H", "2i", 0.061, 0.704, 0.5816], ["H", "2i", 0.0768, 0.1902, 0.0889], ["H", "2i", 0.1285, 0.4206, 0.8754], ["H", "2i", 0.1801, 0.9895, 0.0554], ["H", "2i", 0.1605, 0.4244, 0.6157], ["H", "2i", 0.269, 0.4507, 0.482], ["H", "2i", 0.2969, 0.8599, 0.717], ["H", "2i", 0.2974, 0.4532, 0.0252], ["H", "2i", 0.3137, 0.9553, 0.4181], ["H", "2i", 0.3561, 0.4813, 0.8726], ["H", "2i", 0.3863, 0.3979, 0.6174], ["H", "2i", 0.429, 0.1984, 0.5441], ["H", "2i", 0.4858, 0.6804, 0.0833], ["H", "2i", 0.4647, 0.0445, 0.1728], ["O", "2i", 0.2843, 0.1699, 0.8009], ["N", "2i", 0.1855, 0.2505, 0.4837], ["N", "2i", 0.2276, 0.6232, 0.9692], ["N", "2i", 0.2345, 0.9407, 0.7213], ["N", "2i", 0.4916, 0.949, 0.1573], ["I", "2i", 0.2204, 0.6575, 0.3303], ["I", "2i", 0.4549, 0.2855, 0.2301]], "relaxed_in": "r²SCAN+rVV10", "starting_structure": "a measured one from the Crystallography Open Database"}, "ground_state": {"method": "r²SCAN+rVV10", "program": "dft", "energy_above_hull_meV_per_atom": 191, "magnetic_order": "none"}, "notes_on_the_results": {"notes": ["By Löwdin's projections, I1's p orbital along the axis of Vzz holds 1.89 electrons, and the two across it 1.91 each on average; I2's p orbital along the axis of Vzz holds 1.85 electrons, and the two across it 1.91 each on average. These counts move charge from anions to cations, so they compare only between sites with like neighbours, and to about 0.03 electron. In our tests an imbalance of under 0.2 electron followed the gradient poorly.", "Where the asymmetry is near 1, Vzz's sign and axis say little."]}, "run_times": {"this_property": ["r²SCAN+rVV10 single point with electric field gradients (72 atoms, 60 k-points): 64 s on 16 vCPUs (Intel Xeon).", "r²SCAN+rVV10 single point (72 atoms, 60 k-points): 69 s on 16 vCPUs (Intel Xeon).", "Together these used 35 vCPU-minutes."]}}